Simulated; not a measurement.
{"formula": "TaNbC2", "space_group": "R-3m", "property": "surface energy and work function", "of": {"face": "(1 0 -1 4)", "termination": "TaNbC2, with TaNbC2 at 2.24 Å beneath it as cut"}, "method": {"name": "r²SCAN on a slab", "program": "dft", "known_error": "In our r²SCAN tests, work functions were 0.2 eV too low on average and up to 0.7 (37 faces of 16 crystals), and five elements' mean surface energies within 21% of measurement; compounds' are untested."}, "notes": ["The surface stress is rough: in our test on one face of a metal, it went from 0.8 to 1.9 N/m with the mesh and the thickness.", "The slab is bare and stoichiometric. A learned potential (PET-OMat) chose its cut and starting positions, from which r²SCAN relaxed it. A reconstruction may have been missed, and no other thickness was tried.", "The values leave out spin–orbit coupling."], "values": {"surface_energy_J_per_m2": 1.62, "work_function_eV": 3.62, "tensile_surface_stress_averaged_over_directions_N_per_m": 3.1, "outer_atoms_move_out_from_slab_middle_A": {"C": 0.03, "Ta": -0.15, "Nb": -0.15}}, "structure": {"cell": {"a": 3.162, "c": 15.501}, "sites": [["Ta", "3a", 0, 0, 0], ["Nb", "3b", 0, 0, 0.5], ["C", "6c", 0, 0, 0.2516]], "relaxed_in": "r²SCAN", "starting_structure": "a calculated one from the Materials Project", "slab": {"atoms": 28, "thickness_A": 15.7, "surface_cell": {"a": 3.16, "b": 6.33, "gamma": 90.0}}}, "ground_state": {"method": "r²SCAN", "program": "dft", "energy_above_hull_meV_per_atom": 18, "magnetic_order": "none"}, "notes_on_the_results": {"notes": ["The cut breaks 20.0 Ta–Nb (3.16 Å), 10.0 Nb–C (2.25 Å), 10.0 Nb–Nb (3.16 Å), 10.0 Ta–C (2.22 Å) and 10.0 Ta–Ta (3.16 Å) bonds per nm², for the two new faces together.", "The remaining notes are on the crystal's structure and ground state.", "The crystal lies 18 meV per atom above another structure of this formula, one from our own calculations in space group P6_3/mmc."]}, "run_times": {"this_property": ["The learned potential PET-OMat, first guess at the structure, which DFT may not use (4 atoms): 8 s on 4 vCPUs (Intel Xeon).", "The learned potential PET-OMat, screening and relaxations of candidate slabs, 3 runs (at most 112 atoms): from 24 s (1 face) to 59 s (13 faces) on 16 vCPUs, summing to 1.9 min.", "r²SCAN relaxation in a fixed cell (28 atoms, 72 k-points, cell with vacuum, 7 steps): 22 s on 16 vCPUs (AMD EPYC).", "r²SCAN single point (28 atoms, 162 k-points, cell with vacuum): 3 s on one H100 GPU.", "r²SCAN single point (4 atoms, 4,698 k-points): 22 s on 4 vCPUs (AMD EPYC 9R45).", "r²SCAN relaxation in a fixed cell, 3 runs (cell with vacuum, 6 steps): from 23 s (24 atoms, 84 k-points) to 67 s (48 atoms, 42 k-points) on 16 vCPUs (AMD EPYC), summing to 2.4 min.", "r²SCAN single point, 5 runs: from 20 s (8 atoms, 2,250 k-points) to 80 s (48 atoms, 90 k-points, cell with vacuum) on 16 vCPUs (AMD EPYC), summing to 3.4 min.", "r²SCAN single point (4 atoms, 4,500 k-points): 46 s on 4 vCPUs (AMD EPYC).", "Together these used 2.2 vCPU-hours and 3 s of an H100.", "These runs were for 4 cuts of its faces together."]}}